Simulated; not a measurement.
{"formula": "HfNi4Cu", "space_group": "F-43m", "property": "optical response and colour of a metal", "method": {"name": "r²SCAN", "program": "dft", "known_error": "In our tests on 21 metals, its reflectance near 633 nm missed the measured one by 4 percentage points in the median, but by 19 to 28 in copper, TiN and AuAl₂, and in an earlier test by 38 in VN."}, "notes": ["The spectrum is that of independent particles, without local fields or spin–orbit coupling. The free electrons' damping isn't calculated, but taken as 0.1 eV. The transitions between bands are smeared by 0.1 eV, and their lifetimes, which would smooth peaks and dips, are left out.", "A reflectance is a flat surface's at normal incidence, and the colour is that of its mirror reflection in daylight. They and ε are means over polarisations. The film is free-standing and has that mean ε, and the sunlight is AM1.5G. The sphere is far smaller than the wavelength, and a value for a range is a mean over photon energy.", "The lowest plasmon is taken as the first energy at which ε₁ rises through zero with an ε₂ under 2, or under 5 if that zero is sharp. The strongest peak of energy loss can lie far higher. Over 8 eV ε₁ often grazes zero, so the plasmon can be many eV wide, and another zero could have counted. Its energy hasn't been tested against measurement."], "structure": {"cell": {"a": 6.64}, "sites": [["Hf", "4a", 0, 0, 0], ["Ni", "16e", 0.624, 0.624, 0.624], ["Cu", "4c", 0.25, 0.25, 0.25]], "relaxed_in": "r²SCAN", "starting_structure": "a calculated one from the Open Quantum Materials Database"}, "values": {"unscreened_plasma_energy_of_free_electrons_eV": 3.91, "lowest_plasmon_eV": 9.77, "interband_onset_eV": null, "reflectance_percent": {"450 nm": 50, "550 nm": 62, "633 nm": 69, "650 nm": 68}, "permittivity_at_633_nm": {"ε1": -14, "ε2": 25}, "interband_ε2": {"0.5 eV": 54, "0.75 eV": 90, "1 eV": 50, "1.25 eV": 44, "1.5 eV": 40, "2 eV": 23, "3 eV": 13, "5 eV": 10}, "plasmonic_quality_−ε1/ε2_at_633_nm": 0.55, "colour_CIELAB": {"L*": 83, "a*": 2, "b*": 12, "C*": 12}, "sunlight_absorbed_by_an_opaque_piece_percent": 36, "daylight_through_a_10_nm_film_percent": 25, "absorption_of_a_small_sphere_in_water_um2_per_um3": {"400 to 700 nm": 17, "700 to 1350 nm": 3.5}, "mean_interband_ε2_from_800_to_2500_nm": 59}, "ground_state": {"method": "r²SCAN", "program": "dft", "energy_above_hull_meV_per_atom": 0, "magnetic_order": "none"}, "notes_on_the_results": {"notes": ["The mean ε₁ first rises through zero at 0.41 eV, but with an ε₂ of 51 that is too damped to count as a plasmon. The lowest zero that is sharp, or has little loss, is the plasmon at 9.77 eV.", "Up to 8 eV, the mean ε₂ of the transitions between bands has local peaks of 94 at 0.7 eV and 12 at 5.2 eV. It is already over 1 at 0.3 eV, the lowest energy that is looked at, so no onset is given. A clear window, in which it stays under 1 just above the plasmon, is looked for only where the plasmon lies under 5 eV.", "Between 0.5 and 5 eV, a small sphere of it in water absorbs with its most prominent peak at 4.56 eV, where its cross-section for each volume is 57 μm² per μm³ and ε is −1.2 + 7.9i. The sphere's plasmon needs ε₁ near −3.5 and a small ε₂."]}, "run_times": {"this_property": ["r²SCAN single point with independent-particle optics (6 atoms, 9×9×9 k-mesh, 50 empty bands): 3.1 min on 4 vCPUs (AMD EPYC)."]}}